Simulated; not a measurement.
{"formula": "Na2LiY3Se6", "space_group": "C2/m", "property": "spin–orbit splittings at the band edges", "method": {"name": "r²SCAN with spin–orbit coupling", "program": "dft", "known_error": "In our tests on 11 semiconductors with no atom heavier than tellurium, r²SCAN's split-off energies were typically 5% under the measured ones (in Carrier and Wei, arXiv:cond-mat/0403409), while its gaps are usually too narrow, and its spin splittings have had only one test against measurement (Sakano et al., arXiv:1205.3005)."}, "notes": ["The bands, and so the gap, were made self-consistent with spin–orbit coupling, with no atom moved.", "The crystal has an inversion, which with time reversal keeps every level twofold, so no band's spins are split.", "Coordinates of k are in the reciprocal axes of the conventional cell.", "The remaining notes are on the crystal's structure and ground state.", "The gap in r²SCAN+rVV10 is typically 20 to 30% too narrow, by our tests."], "structure": {"cell": {"a": 7.092, "b": 12.287, "c": 7.132, "beta": 109.36}, "sites": [["Na", "4g", 0, 0.3337, 0], ["Li", "2a", 0, 0, 0], ["Y", "2d", 0, 0.5, 0.5], ["Y", "4h", 0, 0.1672, 0.5], ["Se", "4i", 0.2419, 0, 0.7395], ["Se", "8j", 0.2487, 0.3355, 0.7394]], "relaxed_in": "r²SCAN+rVV10", "starting_structure": "a calculated one from the Alexandria database"}, "values": {"r²SCAN_gap_without_the_coupling_eV": 2.19, "r²SCAN_gap_with_the_coupling_eV": 2.06, "valence_top_at": "Γ", "conduction_bottom_at": "zone-boundary point k = (0.5, 0.5, −0.5)", "valence_split_off_energy_eV": 0.42, "valence_spin_splitting_meV": 0, "valence_spin_splitting_coefficient_α_eV_Å": 0, "conduction_spin_splitting_meV": 0, "conduction_spin_splitting_coefficient_α_eV_Å": 0}, "ground_state": {"method": "r²SCAN+rVV10", "program": "dft", "energy_above_hull_meV_per_atom": 7, "magnetic_order": "none"}, "notes_on_the_results": {"notes": ["Without the coupling, the valence edge at Γ has three levels within 60 meV. With it, the second pair of levels there lies 43 meV lower than the first, and the third 441 meV lower. That fits one threefold level which the crystal field has split, with a split-off energy of 417 meV, though the levels' orbitals weren't examined.", "Without the coupling, the conduction edge isn't a threefold level that lies clear of the other bands, so it gets no split-off energy."]}, "run_times": {"this_property": ["r²SCAN single point, 2 runs (12 atoms): 6 s (36 k-points) and 10 s (135 k-points) on 4 vCPUs.", "r²SCAN single point with band energies (12 atoms, 36 k-points, bands at 79 k-points): 11 s on 16 vCPUs (Intel Xeon).", "r²SCAN single point with band energies, 2 runs (12 atoms, 36 k-points): 6 s (bands at 15 k-points) and 10 s (bands at 48 k-points) on 4 vCPUs (AMD EPYC).", "r²SCAN+SOC single point with band energies (12 atoms, 36 k-points, with a search for the band edges over many further k-points): 34 s on 16 vCPUs (Intel Xeon).", "Together these used 14 vCPU-minutes."]}}